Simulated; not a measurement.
{"formula": "Tb2O(SeO3)2", "space_group": "P4_2/ncm", "property": "lattice thermal conductivity", "of": {"temperature_K": 600}, "method": {"name": "the phonons' Boltzmann equation with three-phonon, four-phonon and isotope scattering, and wave-like tunnelling between branches, on forces from r²SCAN", "program": "Our DFT code, phono3py 4.13 and FourPhonon 1.3, with our own scripts for the force constants", "known_error": "In our test of r²SCAN near 300 K on 44 crystals that are bonded in three dimensions, it lay typically 13% above single crystals' measured values and 50% above polycrystals', and one in ten was off by a factor of 2."}, "notes": ["The conductivity is a mean over directions, for the perfect lattice as it is at 0 K, whether or not that survives to this temperature.", "The force constants were fitted to the forces in 32 randomly displaced supercells, with Born charges found by perturbation theory in our DFT code with r²SCAN.", "The strongest bonds set the cubic forces' share, which says little of a loosely held atom.", "The carriers' medians are weighted by the heat that each mode carries, and that of the free path needn't be the product of the other two. These medians follow whichever modes still carry the heat, so more scattering can raise them.", "Branches are counted from the lowest at each wavevector.", "The phonons' mesh has 81 wavevectors, and a listed mode's share of the heat is that of all its equivalent wavevectors together. The modes nearest Γ also stand for the longer waves that the mesh misses, so their shares, and those of the lowest frequencies, depend on the mesh.", "Tunnelling between branches is in the conductivity, and is left out of the shares of the heat and of the medians.", "The 4f levels of Tb, which scatter phonons and hold heat in a real crystal, are left out.", "An element's sites are numbered in the order in which the structure lists them.", "Wavevectors q are in the reciprocal axes of the conventional cell.", "Our tests of these vibrations against measurement had no crystal with a partly filled 4f shell in the core.", "The remaining notes are on the crystal's structure and ground state.", "Tb is calculated as trivalent, with its 4f electrons held in the core, so their moment and levels are left out. Its PAW file is pslibrary's, regenerated with an added f projector that was set by agreement with VASP.", "Tb's filled 4f level can really lie above the anions' bands, and narrow the gap greatly.", "The gap in r²SCAN is usually too narrow, unless a real 4f level lies inside it."], "values": {"conductivity_W_per_m_K": 1.7, "conductivity_by_axis_W_per_m_K": {"a": 1.5, "b": 1.5, "c": 2.2}, "isotopically_pure_conductivity_W_per_m_K": 1.7, "conductivity_in_100_nm_grains_W_per_m_K": 1.5, "conductivity_by_axis_within_one_100_nm_grain_W_per_m_K": {"a": 1.3, "b": 1.3, "c": 1.9}, "frequency_below_which_heat_is_carried_in_100_nm_grains_cm-1": {"50%": 62, "90%": 487}, "percent_of_heat_by_the_lowest_three_branches_in_100_nm_grains": 50, "lattice_thermal_diffusivity_mm2_per_s": 0.59, "isochoric_heat_capacity_MJ_per_m3_K": 2.88, "heat_carriers": {"median_free_path_nm": 11, "median_speed_km_per_s": 2.6, "median_lifetime_ps": 4.3, "percent_of_heat_capacity_that_carries_half_the_heat": 0.75}, "frequency_below_which_heat_is_carried_cm-1": {"50%": 50, "90%": 457}, "percent_of_heat_by_frequency_cm-1": {"0 to 100": 70, "100 to 200": 12, "200 to 300": 2, "300 to 400": 3, "400 to 500": 6, "500 to 600": 3, "over 600": 3}, "percent_of_heat_by_branch": {"1": 22, "2": 21, "3": 13, "4": 3, "5": 4, "6": 3, "7 to 132": 33}, "modes_that_carry_the_most_heat": [{"branch": 1, "at": "q = (1/3, 0, 1/9)", "equivalent_wavevectors": 8, "frequency_cm-1": 35, "speed_km_per_s": 2.6, "lifetime_ps": 9.3, "percent_of_heat": 6.1}, {"branch": 2, "at": "q = (1/3, 0, 0)", "equivalent_wavevectors": 4, "frequency_cm-1": 31, "speed_km_per_s": 2.9, "lifetime_ps": 12, "percent_of_heat": 6.1}, {"branch": 3, "at": "q = (0, 0, 1/9)", "equivalent_wavevectors": 2, "frequency_cm-1": 37, "speed_km_per_s": 5.1, "lifetime_ps": 13, "percent_of_heat": 5.7}, {"branch": 3, "at": "q = (1/3, 0, 0)", "equivalent_wavevectors": 4, "frequency_cm-1": 50, "speed_km_per_s": 3.7, "lifetime_ps": 5.6, "percent_of_heat": 4.8}, {"branch": 2, "at": "q = (1/3, 0, 1/9)", "equivalent_wavevectors": 8, "frequency_cm-1": 36, "speed_km_per_s": 2.6, "lifetime_ps": 5.2, "percent_of_heat": 3.6}, {"branch": 2, "at": "q = (0, 0, 1/9)", "equivalent_wavevectors": 2, "frequency_cm-1": 21, "speed_km_per_s": 2.9, "lifetime_ps": 24, "percent_of_heat": 3.3}, {"branch": 1, "at": "q = (0, 0, 1/9)", "equivalent_wavevectors": 2, "frequency_cm-1": 21, "speed_km_per_s": 2.9, "lifetime_ps": 24, "percent_of_heat": 3.3}, {"branch": 1, "at": "q = (1/3, 0, 0)", "equivalent_wavevectors": 4, "frequency_cm-1": 31, "speed_km_per_s": 2.8, "lifetime_ps": 6.0, "percent_of_heat": 3.0}], "heat_capacity_weighted_anharmonic_linewidth_percent_of_frequency": 3.9, "cubic_forces_at_classical_thermal_displacements_percent_of_harmonic": 20, "four_phonon_percent_of_heat_carrying_phonons_scattering": 10, "tunnelling_percent_of_conductivity": 29}, "structure": {"origin_choice": 2, "cell": {"a": 10.602, "c": 5.218}, "sites": [["Tb", "8g", 0.1279, 0.8721, 0.5], ["Se", "8i", 0.128, 0.128, 0.0353], ["O", "4b", 0.75, 0.25, 0.75], ["O", "8i", 0.0648, 0.0648, 0.3079], ["O", "16j", 0.0024, 0.6794, 0.6269]], "relaxed_in": "r²SCAN", "starting_structure": "a measured one from the Crystallography Open Database"}, "ground_state": {"method": "r²SCAN", "program": "our DFT code", "energy_above_hull_meV_per_atom": 0, "magnetic_order_without_4f_moments": "none"}, "notes_on_the_results": {"notes": ["The conductivity would be 9% higher without four-phonon scattering, and unchanged in the relaxation-time approximation.", "Our own correction for the longest sound waves, which phono3py's mesh samples poorly, gives 12% of the conductivity.", "The grains' walls are taken to scatter every phonon. The conductivity in grains includes 0.50 W/(m K) of tunnelling, which was calculated again with the walls' scattering added to the modes' widths. The values by axis within one grain include tunnelling.", "Tunnelling isn't calculated again for the mean values without four-phonon scattering and with one isotope of each element, but is held at 0.50 W/(m K).", "By the fitted force constants, the lowest optical mode at Γ is 59 cm⁻¹, moving the atoms mostly perpendicular to c, with 62% of its kinetic energy on Tb, 23% on Se and 15% on O; and the lowest mode of the waves that double the cell, at M, is 39 cm⁻¹, moving the atoms mostly perpendicular to c, with 59% of its kinetic energy on Tb, 24% on Se and 17% on O (11% on O3). Under 40 cm⁻¹ the fit can be off by tens of cm⁻¹, and can hide a weak instability. A mode can be low because its atoms are heavy, so these shares needn't show which atom is held most loosely.", "A separate calculation of its harmonic spectrum, by frozen waves, found no imaginary mode at its own wavevectors."]}, "run_times": {"this_property": ["Drawing of randomly displaced supercells: 4 s on 4 vCPUs (AMD EPYC).", "Our DFT code, r²SCAN single point, 36 runs: from 11 s (132 atoms, 1 k-point) to 94 s (220 atoms, 4 k-points) on 16 vCPUs, summing to 22 min.", "Our DFT code, r²SCAN DFPT permittivity and Born charges with their ground state (44 atoms, 24 k-points): 4.9 min on 16 vCPUs (AMD EPYC).", "phono3py and FourPhonon, phonon Boltzmann transport with three-phonon scattering and randomly sampled four-phonon processes, after a fit of force constants to given forces (44 atoms, 81 three-phonon q-points): 4.8 min on 16 vCPUs (AMD EPYC).", "Together these used 8.4 vCPU-hours."]}}